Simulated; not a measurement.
{"stack_from_the_bottom_up": "Cu(111) | 1 atomic plane of Ta(110) | Cu(111)", "subject": "The electrical resistance and the adhesion of a thin crystalline layer between two conductors, as at the floor of a via in a chip's wiring.", "series": ["Conductors on both sides of 1 atomic plane of Ta(110) (what changes is the conductor, and with it the match of the lattices)", "Films of Ta(110) between two crystals of Cu(111) (what changes is the film's thickness)"], "method": {"structure": "Plane-wave PAW r²SCAN in our DFT code, at 0 K, with a smooth cutoff centred on 450 eV and no spin–orbit coupling. The slab has 150 atoms and 77 Å², with vacuum beyond it and a dipole correction. Its crystals share one plane lattice, at which each bulk was relaxed along the normal. Each lead's outer planes keep that bulk's spacing, and the upper ones move as one block. The rest was relaxed with 10 k-points in the plane and 0.2 eV of Gaussian smearing, without spin.", "search": "The learned potentials PET-MAD-XS and PET-MAD proposed forms, in 810 relaxations and short anneals. Those varied each crystal's translation and twin, and the number of each lead's atoms at its face (by whole formula units), which come from or go to its bulk. The first, independent searches ended 0.00 and 0.03 J/m² over PET-MAD's lowest, and others went on from their forms, so a lower one may well exist. r²SCAN relaxed 7 forms, and the lowest that kept both leads' crystals whole is given. The faces, their terminations and orientation, and the repeat were chosen, and not searched. The interfaces were kept sharp, so mixing and reaction weren't tried.", "resistance": "Landauer transmission at zero bias between two semi-infinite perfect crystals, from plane-wave PAW DFT in our DFT code, in r²SCAN, PBEsol and LAK (the meta-GGA of Lebeda, Aschebrock and Kümmel), all on one structure. The junction's potential comes from a slab of 290 atoms, with about 15 Å or more of each crystal, k-points that span 38 Å or more, a Gaussian smearing of 0.1 eV and no search for lower electronic states. Each crystal's potential comes from a bulk run of its own. The plane waves fade out smoothly around 450 eV in r²SCAN, 360 eV in PBEsol and 570 eV in LAK. The conductance per area, G, is averaged over the electrons' energies at 300 K, with the atoms at rest, and is summed over 74 inequivalent k-points in r²SCAN, on a fixed mesh of 12×12. With G₁ and G₂ the perfect crystals' ballistic conductances, the specific resistance is 1/G − (1/G₁ + 1/G₂)/2, a formula that takes the arriving electrons' directions to be randomised. 1 fΩ m² is 10⁻¹⁵ Ω m².", "adhesion": "The work of adhesion parts two materials. A bare lead is left with a perfect, pure face, for which any atoms come from or go to its bulk, and a film stays on its other side. The stack has the same layers from both ends, so only its upper side was parted. Each half keeps the stack's plane lattice, and was shaken and relaxed by r²SCAN, with no search for reconstructions. The energies are single points with 22 k-points and 0.15 eV of smearing, extrapolated to none, each with a search for lower electronic states, which tries other magnetic orders in r²SCAN only. PBEsol and RPBE use r²SCAN's structures, scaled evenly to their own mean volume of the two leads."}, "checks_and_errors": {"resistance": "This method missed its lab check. On sharp joins of 27 pairs of elemental metals, the main method differed from the resistances measured in cold, mostly sputtered multilayers by a factor of 1.8 on average, with 16 too high, and several off by over threefold. A magnet counted by a quarter of the sum of its two spins' resistances. Without the 4 pairs that mix most in those samples the mean factor was 1.6. Where two pairs' measurements differ by over 75%, it ordered them rightly 83% of the time. Through a layer of h-BN it was many orders of magnitude under the one measurement, whose transferred sheet may not have been in clean contact. We found no usable measurement for a conducting liner, a residue or a compound's join. As a second code, SIESTA with TBtrans repeated 88 of our smaller junctions in PBEsol, on the same structures and by the same formula. Of those, 53 had a liner or residue, and 81 were drawn at random. It gave no result on 2 more. It hadn't finished 2 more. Our DFT code's whole resistance differed from SIESTA's by a median 1.9%, and by at most 17%.", "adhesion": "Works of adhesion missed our lab check, on 12 similar pairs, nearly all with Cu. Clean cells at 0 K differed from the measurements, most of which were made hot, by 99% of their size on average (10 too high).", "our_tests_of_these_stacks": "In 12 stacks, longer leads with refined k-points moved the resistance by under 4%, but by 9% through graphene. In eight, denser k-points moved the work by under 1%. Relaxing 4 Å more of each lead moved the work by up to 3%, and the resistance by up to 4% in six joins and by 5, 9 and 21% through three crystalline films. In 11 such stacks drawn at random, a search of twice the effort from another seed found a form over 0.01 J/m² lower once, by 0.08 J/m². The match matters more: Mo(001) | TiN(001) | Mo(001) had about three times the resistance and twice the adhesion with Mo[100] along TiN[110], atom for atom, as with their cube axes aligned, at 8:9 cells.", "limits": "The film has no vacancies or grain boundaries, and its atoms are at rest, so it lacks a real film's own resistivity, and its resistance needn't rise with its thickness. A real liner is often amorphous, off its formula or oxidised. A small repeat has no widely spaced misfit dislocations, and fixes the crystals' orientation and strain."}, "layers_in_r²SCAN": {"lower Cu": {"crystal": "fcc", "surface_cells": 14, "principal_strains_in_the_plane_percent": [0.9, -1.0], "strain_along_the_normal_percent": 0.0}, "Ta": {"crystal": "bcc", "surface_cells": 10, "principal_strains_in_the_plane_percent": [2.1, -1.8], "height_from_its_lowest_atom_to_its_highest_A": 0.05, "mean_and_largest_distance_of_an_atom_from_its_crystal's_site_A": [0.92, 1.28], "least_angle_between_its_closest_rows_and_those_of_the_crystal_below_deg": 9}, "upper Cu": {"crystal": "fcc", "surface_cells": 14, "principal_strains_in_the_plane_percent": [0.9, -1.0], "strain_along_the_normal_percent": 0.0, "least_angle_between_its_closest_rows_and_those_of_the_crystal_below_deg": 9, "orientation": "the lower lead's"}, "atoms_added_to_the_lower_and_the_upper_lead's_perfect_face": [0, 0]}, "resistance": {"by_method": {"r²SCAN": {"specific_resistance_fOhm_m2": 0.983, "conductance_per_fOhm_m2": 0.5324, "perfect_crystal's_ballistic_conductance_per_fOhm_m2": 1.12, "percent_of_channels_reflected": 52.3, "change_in_the_resistance_on_every_other_k_point_percent": 0.6}, "PBEsol": {"specific_resistance_fOhm_m2": 0.976, "conductance_per_fOhm_m2": 0.5342, "perfect_crystal's_ballistic_conductance_per_fOhm_m2": 1.12, "percent_of_channels_reflected": 52.1, "change_in_the_resistance_on_every_other_k_point_percent": -0.6}, "LAK": {"specific_resistance_fOhm_m2": 0.995, "conductance_per_fOhm_m2": 0.5289, "perfect_crystal's_ballistic_conductance_per_fOhm_m2": 1.12, "percent_of_channels_reflected": 52.6, "change_in_the_resistance_on_every_other_k_point_percent": 0.9}}, "range_across_methods_as_percent_of_their_mean": 2.0, "what_it_adds_to_a_via_of_10_by_10_nm_in_r²SCAN_ohm": 9.83}, "adhesion": {"Ta | upper Cu": {"work_of_adhesion_J_m2": {"r²SCAN": 3.96, "PBEsol": 4.15, "RPBE": 3.23}, "work_functions_of_the_parted_faces_in_r²SCAN_eV": {"lower half": 4.82, "upper half": 4.85}}}, "other_low_forms": [{"r²SCAN_energy_over_the_given_form_J_m2": 0.005, "r²SCAN_specific_resistance_fOhm_m2": 0.965}], "bonds_and_charges_in_r²SCAN": {"lower Cu | Ta": {"spacing_of_the_two_first_layers_A": 2.28, "their_ranges_of_heights_A": [0.15, 0.05], "pairs_of_the_two_materials": {"Cu-Ta": {"shortest_A": 2.6, "within_3.32_A": {"per_nm2": 46.5, "mean_A": 2.82}}}, "atoms_at_the_interface": {"lower Cu": {"Cu": {"atoms": 14, "mean_bader_charge_e": -0.19}}, "Ta": {"Ta": {"atoms": 10, "mean_bader_charge_e": 0.57}}}}, "Ta | upper Cu": {"spacing_of_the_two_first_layers_A": 2.28, "their_ranges_of_heights_A": [0.05, 0.15], "pairs_of_the_two_materials": {"Ta-Cu": {"shortest_A": 2.6, "within_3.32_A": {"per_nm2": 46.5, "mean_A": 2.82}}}, "atoms_at_the_interface": {"Ta": {"Ta": {"atoms": 10, "mean_bader_charge_e": 0.57}}, "upper Cu": {"Cu": {"atoms": 14, "mean_bader_charge_e": -0.19}}}}, "the leads' deeper relaxed planes": {"lower Cu": {"Cu": {"atoms": 28, "mean_bader_charge_e": 0.0}}, "upper Cu": {"Cu": {"atoms": 28, "mean_bader_charge_e": 0.0}}}, "net_bader_charge_e_per_nm2": {"lower Cu": -3.7, "Ta": 7.3, "upper Cu": -3.7}}, "notes": ["The Ta is partly rebuilt, with its atoms 0.9 Å from its crystal's sites on average, and up to 1.3 Å.", "r²SCAN found moments of up to 0.2 μB in the lower half, counting the slab's far faces. The other methods' single points lost them, so those moments may be an artefact of r²SCAN."], "structure": {"about": "The relaxed slab. Its first 28 atoms and its next 28 are perfect crystal, which the lower and the upper lead continue.", "cell_A": [[8.7011, 0.0, 0.0], [2.3078, 8.8977, 0.0], [0.0, 0.0, 35.0]], "atoms_A": [["Cu", 5.937, 5.156, 8.565], ["Cu", 5.975, 7.699, 8.565], ["Cu", 3.705, 1.343, 8.565], ["Cu", 3.743, 3.885, 8.565], ["Cu", 3.781, 6.427, 8.565], ["Cu", 1.511, 0.072, 8.565], ["Cu", 1.549, 2.614, 8.565], ["Cu", 1.587, 5.156, 8.565], ["Cu", 10.326, 7.699, 8.565], ["Cu", 8.056, 1.343, 8.565], ["Cu", 8.093, 3.885, 8.565], ["Cu", 8.131, 6.427, 8.565], ["Cu", 5.861, 0.072, 8.565], ["Cu", 5.899, 2.614, 8.565], ["Cu", 5.246, 6.445, 6.5], ["Cu", 2.976, 0.09, 6.5], ["Cu", 3.014, 2.632, 6.5], ["Cu", 3.052, 5.174, 6.5], ["Cu", 3.09, 7.716, 6.5], ["Cu", 0.82, 1.361, 6.5], ["Cu", 9.559, 3.903, 6.5], ["Cu", 9.597, 6.445, 6.5], ["Cu", 7.327, 0.09, 6.5], ["Cu", 7.365, 2.632, 6.5], ["Cu", 7.402, 5.174, 6.5], ["Cu", 7.44, 7.716, 6.5], ["Cu", 5.17, 1.361, 6.5], ["Cu", 5.208, 3.903, 6.5], ["Cu", 1.823, 2.366, 25.546], ["Cu", 1.861, 4.908, 25.546], ["Cu", 10.6, 7.45, 25.546], ["Cu", 8.33, 1.095, 25.546], ["Cu", 8.368, 3.637, 25.546], ["Cu", 8.406, 6.179, 25.546], ["Cu", 8.444, 8.721, 25.546], ["Cu", 6.174, 2.366, 25.546], ["Cu", 6.212, 4.908, 25.546], ["Cu", 6.25, 7.45, 25.546], ["Cu", 3.98, 1.095, 25.546], ["Cu", 4.018, 3.637, 25.546], ["Cu", 4.055, 6.179, 25.546], ["Cu", 4.093, 8.721, 25.546], ["Cu", 2.514, 1.077, 27.611], ["Cu", 2.552, 3.619, 27.611], ["Cu", 2.59, 6.161, 27.611], ["Cu", 2.628, 8.703, 27.611], ["Cu", 9.059, 2.348, 27.611], ["Cu", 9.097, 4.89, 27.611], ["Cu", 9.135, 7.432, 27.611], ["Cu", 6.865, 1.077, 27.611], ["Cu", 6.903, 3.619, 27.611], ["Cu", 6.941, 6.161, 27.611], ["Cu", 6.979, 8.703, 27.611], ["Cu", 4.709, 2.348, 27.611], ["Cu", 4.746, 4.89, 27.611], ["Cu", 4.784, 7.432, 27.611], ["Cu", 8.017, 1.208, 14.742], ["Cu", 8.092, 3.782, 14.709], ["Cu", 8.157, 6.382, 14.699], ["Cu", 5.89, 0.081, 14.693], ["Cu", 5.965, 2.701, 14.753], ["Cu", 6.005, 5.266, 14.829], ["Cu", 6.053, 7.795, 14.837], ["Cu", 3.818, 1.433, 14.813], ["Cu", 3.784, 3.885, 14.763], ["Cu", 3.716, 6.31, 14.809], ["Cu", 3.79, 8.788, 14.84], ["Cu", 1.521, 2.387, 14.812], ["Cu", 1.525, 4.932, 14.788], ["Cu", 10.269, 7.541, 14.752], ["Cu", 7.35, 2.544, 12.651], ["Cu", 7.384, 5.105, 12.67], ["Cu", 7.421, 7.664, 12.669], ["Cu", 5.167, 1.338, 12.671], ["Cu", 5.202, 3.892, 12.688], ["Cu", 5.224, 6.431, 12.738], ["Cu", 2.959, 0.072, 12.744], ["Cu", 2.987, 2.592, 12.713], ["Cu", 3.013, 5.117, 12.689], ["Cu", 3.056, 7.646, 12.699], ["Cu", 0.787, 1.266, 12.692], ["Cu", 9.532, 3.796, 12.667], ["Cu", 9.574, 6.344, 12.655], ["Cu", 7.306, -0.005, 12.644], ["Cu", 6.646, 3.857, 10.614], ["Cu", 6.677, 6.404, 10.629], ["Cu", 4.41, 0.057, 10.632], ["Cu", 4.451, 2.605, 10.63], ["Cu", 4.494, 5.151, 10.636], ["Cu", 4.535, 7.69, 10.646], ["Cu", 2.264, 1.327, 10.638], ["Cu", 2.301, 3.866, 10.62], ["Cu", 2.341, 6.408, 10.614], ["Cu", 0.071, 0.044, 10.61], ["Cu", 8.808, 2.579, 10.605], ["Cu", 8.842, 5.122, 10.606], ["Cu", 8.875, 7.663, 10.603], ["Cu", 6.608, 1.311, 10.602], ["Ta", 10.828, 8.715, 17.078], ["Ta", 2.479, 3.41, 17.044], ["Ta", 5.272, 4.118, 17.066], ["Ta", 8.005, 5.084, 17.047], ["Ta", 7.932, 7.708, 17.033], ["Ta", 5.0, 6.865, 17.054], ["Ta", 2.752, 0.663, 17.056], ["Ta", 5.695, 1.412, 17.036], ["Ta", 8.45, 2.44, 17.063], ["Ta", 2.057, 6.114, 17.075], ["Cu", 4.015, 8.625, 19.274], ["Cu", 3.943, 6.087, 19.297], ["Cu", 3.975, 3.633, 19.347], ["Cu", 4.043, 1.209, 19.302], ["Cu", 6.277, 7.629, 19.271], ["Cu", 6.239, 5.135, 19.298], ["Cu", 6.236, 2.591, 19.321], ["Cu", 8.501, 8.879, 19.357], ["Cu", 8.446, 6.316, 19.366], ["Cu", 8.37, 3.742, 19.401], ["Cu", 8.306, 1.142, 19.412], ["Cu", 10.573, 7.443, 19.419], ["Cu", 1.797, 4.823, 19.359], ["Cu", 1.756, 2.257, 19.282], ["Cu", 4.801, 7.449, 21.366], ["Cu", 4.773, 4.929, 21.396], ["Cu", 4.748, 2.404, 21.421], ["Cu", 7.013, 8.773, 21.411], ["Cu", 6.974, 6.256, 21.418], ["Cu", 6.93, 3.725, 21.443], ["Cu", 6.888, 1.178, 21.455], ["Cu", 9.156, 7.527, 21.466], ["Cu", 9.112, 4.978, 21.459], ["Cu", 9.078, 2.418, 21.441], ["Cu", 2.648, 8.757, 21.442], ["Cu", 2.595, 6.184, 21.441], ["Cu", 2.558, 3.63, 21.423], ["Cu", 2.537, 1.091, 21.373], ["Cu", 5.497, 6.195, 23.472], ["Cu", 5.459, 3.656, 23.49], ["Cu", 5.42, 1.114, 23.496], ["Cu", 7.69, 7.478, 23.5], ["Cu", 7.654, 4.943, 23.505], ["Cu", 7.62, 2.4, 23.504], ["Cu", 9.894, 8.756, 23.508], ["Cu", 9.854, 6.211, 23.509], ["Cu", 1.115, 3.665, 23.497], ["Cu", 1.083, 1.119, 23.482], ["Cu", 3.351, 7.465, 23.478], ["Cu", 3.31, 4.917, 23.481], ["Cu", 3.267, 2.371, 23.475], ["Cu", 5.534, 8.73, 23.464]]}, "run_times": ["r²SCAN relaxation of a bulk crystal, in our DFT code, 2 runs (1 atoms): 5 s each on 8 vCPUs (AMD EPYC).", "r²SCAN relaxation of the bulk crystals on their common plane lattice, in our DFT code (1 atoms): 89 s on 8 vCPUs (AMD EPYC).", "search for the stack's forms with the learned potentials PET-MAD-XS and PET-MAD, 4 runs (150 atoms): 726 to 1,288 s each on 16 vCPUs (AMD EPYC, Intel Xeon).", "r²SCAN relaxation of the stack, in our DFT code, 7 runs (147 to 150 atoms): 21 to 29 s each on one H200.", "r²SCAN single point of a strained bulk crystal, in our DFT code (1 atoms): 66 s on 8 vCPUs (AMD EPYC).", "r²SCAN single point, in our DFT code, 4 runs (70 to 150 atoms): 32 to 85 s each on one H200.", "r²SCAN relaxation of one of the parted halves, in our DFT code, 2 runs (70 to 80 atoms): 9 to 14 s each on one H200.", "PBEsol relaxation of a bulk crystal, in our DFT code (1 atoms): 5 s on 8 vCPUs (AMD EPYC).", "PBEsol single point, in our DFT code, 3 runs (70 to 150 atoms): 15 to 44 s each on one H200.", "RPBE relaxation of a bulk crystal, in our DFT code (1 atoms): 5 s on 8 vCPUs (AMD EPYC).", "RPBE single point, in our DFT code, 3 runs (70 to 150 atoms): 17 to 39 s each on one H200.", "r²SCAN transmission in our DFT code, 2 runs (290 atoms): 125 to 137 s each on one H200.", "PBEsol transmission in our DFT code (290 atoms): 101 s on one H200.", "LAK transmission in our DFT code (290 atoms): 167 s on one H200."]}